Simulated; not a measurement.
{"formula": "ScMgZr2O", "space_group": "P4/mmm", "property": "Bader charges", "method": {"name": "r²SCAN, with Bader's analysis of the density", "program": "our DFT code", "known_error": "In our tests on over 100 crystals, our DFT code's and VASP's mean charges of an element differed by 0.01 e in the median, and by about 0.3 e at most, in perchlorates, where our DFT code's match a calculation with all the electrons."}, "notes": ["A Bader charge is not an oxidation state: in a salt it's usually smaller, and in an alloy it also counts how the atoms share the space.", "Our own script averages the atoms' charges, and gives any maximum of the density on a bond between two like atoms of a non-metal or metalloid to those atoms.", "Electrons between the atoms, as in an electride, count as an atom's unless the density has a maximum there."], "values": {"mean_charges_e": {"Sc": 1.03, "Mg": 1.42, "Zr": -0.42, "O": -1.61}, "mean_basin_volumes_Å3": {"Sc": 14.7, "Mg": 6.8, "Zr": 28.9, "O": 11.1}}, "structure": {"cell": {"a": 4.541, "c": 4.374}, "sites": [["Sc", "1a", 0, 0, 0], ["Mg", "1c", 0.5, 0.5, 0], ["Zr", "2e", 0, 0.5, 0.5], ["O", "1b", 0, 0, 0.5]], "relaxed_in": "r²SCAN", "starting_structure": "a calculated one from the Alexandria database"}, "ground_state": {"method": "r²SCAN", "program": "our DFT code", "energy_above_hull_meV_per_atom": 120, "magnetic_order": "none"}, "run_times": {"this_property": ["Our DFT code, r²SCAN single point with Bader charges (5 atoms, 972 k-points): 13 s on 4 vCPUs (AMD EPYC)."]}}